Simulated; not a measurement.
{"formula": "Zr4AuGa3", "space_group": "Pmm2", "property": "orbital make-up of the electronic states", "method": {"name": "r²SCAN, with Löwdin's projections of the states", "program": "our DFT code", "known_error": "In our tests on 61 crystals, our DFT code and VASP agreed within 0.05 eV on a centre and 1 point on a share nine times in ten, but another choice of orbitals often changes a share by 10 to 60% of itself, and typically moves a centre by 0.1 eV, or by 0.3 for an early metal's d and 0.7 for a metal's p."}, "notes": ["Our DFT code projects the states on free atoms' orbitals, made orthogonal by Löwdin's method, and our own script averages over energy, so counts and shares are approximate.", "A shell's centre is the mean energy of the middle 80% of its filled states, over all its element's atoms, and its marks are the means around their 10% and 90% points. Its count includes its share of the bonds, so a formally empty shell has one too.", "Energies are from the Fermi level, and states are counted down to −12 eV, or −17 for Zr 4d, Ga 4s and Ga 4p. A shell may have gaps between its marks, so its centre is a mean and needn't be a level. Weight in a distant band can pull a mark far out, and the centre too.", "Densities of states are of both spins, and are converged to about 5%, except beside narrow peaks and in dips. Those at the Fermi level are averaged over about 0.1 eV, so beside a steep edge they take in its tail.", "The rest of the states lies in shells that aren't named, such as most elements' outer s, or in no orbital, as between the atoms. Most metals' empty p shells aren't projected on, so their neighbours' counts and shares take in part of that weight.", "These states are calculated without spin–orbit coupling, which would split Au 5d."], "values": {"filled_shells": {"Zr 4d": {"electrons_per_atom": 3.0, "centre_eV": -1.65, "lower_mark_eV": -5.5, "upper_mark_eV": -0.2}, "Au 5d": {"electrons_per_atom": 9.4, "centre_eV": -5.52, "lower_mark_eV": -6.1, "upper_mark_eV": -4.4}, "Ga 4s": {"electrons_per_atom": 1.1, "centre_eV": -6.6, "lower_mark_eV": -8.7, "upper_mark_eV": -3.2}, "Ga 4p": {"electrons_per_atom": 2.5, "centre_eV": -2.34, "lower_mark_eV": -6.2, "upper_mark_eV": -0.7}}, "states_at_the_fermi_level_per_eV_per_atom": 0.79, "mean_states_per_eV_per_atom_in_ranges_from_the_fermi_level": {"−1.5 to 0 eV": 0.91, "−0.3 to 0 eV": 0.82, "0 to 0.3 eV": 0.74, "0 to 1.5 eV": 0.51}, "shares_at_the_fermi_level_percent": {"Zr 4d": 79, "Ga 4p": 11, "Au 5d": 3, "the rest": 6}, "states_at_the_fermi_level_per_eV_per_atom_of_its_element": {"Zr 4d": 1.25, "Au 5d": 0.22, "Ga 4s": 0.01, "Ga 4p": 0.23}}, "structure": {"cell": {"a": 3.89, "b": 3.895, "c": 10.377}, "sites": [["Zr", "1a", 0, 0, 0], ["Zr", "1b", 0, 0.5, 0.2812], ["Zr", "1c", 0.5, 0, 0.4893], ["Zr", "1d", 0.5, 0.5, 0.7866], ["Au", "1a", 0, 0, 0.7202], ["Ga", "1b", 0, 0.5, 0.5509], ["Ga", "1c", 0.5, 0, 0.2181], ["Ga", "1d", 0.5, 0.5, 0.0582]], "relaxed_in": "r²SCAN", "starting_structure": "a calculated one from the Alexandria database"}, "ground_state": {"method": "r²SCAN", "program": "our DFT code", "energy_above_hull_meV_per_atom": 47, "magnetic_order": "none"}, "notes_on_the_results": {"notes": ["Within 1.5 eV of the Fermi level the density of states, per eV and atom and averaged over about 0.1 eV, is highest (1.14) at −1.05 eV. It stays above half of that from −1.73 to +0.58 eV, which reaches beyond those 1.5 eV. Within 1.5 eV of the Fermi level it is lowest (0.32) at +1.40 eV."]}, "run_times": {"this_property": ["Our DFT code, r²SCAN single point with density of states (8 atoms, 324 k-points, 2,023-point k-mesh for the density of states): 33 s on 16 vCPUs (AMD EPYC)."]}}